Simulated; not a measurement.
{"formula": "K2ZnSiO4", "space_group": "Pca2_1", "property": "elastic stiffness", "method": {"name": "r²SCAN, from the stresses under strains of about 1% with the atoms relaxed, at 0 K", "program": "dft", "known_error": "In our tests of r²SCAN on semiconductors and insulators without moments, the bulk modulus was typically 6% from the measured one (167 crystals), and the shear modulus 4%, mostly too high (57)."}, "notes": ["The constants are the independent ones, in Voigt's notation, with x along a and y in the plane of a and b.", "The first three moduli are a polycrystal's, as Hill's means of Reuss's and Voigt's bounds, and they give the sound speeds and the Debye temperature. The hydrostatic bulk modulus is a single crystal's, in the limit of zero pressure. The minimum conductivity is Cahill's estimate of what vibrations alone would carry in the same solid fully disordered, at high temperature, and isn't the crystal's.", "An elastically stable crystal can still have unstable vibrations.", "The remaining notes are on the crystal's structure and ground state.", "The gap in r²SCAN is typically 20 to 30% too narrow, by our tests."], "structure": {"cell": {"a": 10.862, "b": 5.408, "c": 15.617}, "sites": [["K", "4a", 0.017, 0.0055, 0], ["K", "4a", 0.0153, 0.5059, 0.3761], ["K", "4a", 0.2345, 0.5548, 0.7524], ["K", "4a", 0.239, 0.0517, 0.6209], ["Zn", "4a", 0.0085, 0.5089, 0.1264], ["Zn", "4a", 0.2413, 0.0374, 0.8741], ["Si", "4a", 0.0072, 0.0107, 0.2491], ["Si", "4a", 0.2349, 0.533, 0.5026], ["O", "4a", 0.0127, 0.2824, 0.727], ["O", "4a", 0.0253, 0.8293, 0.6628], ["O", "4a", 0.0835, 0.9159, 0.829], ["O", "4a", 0.1051, 0.4071, 0.5341], ["O", "4a", 0.1497, 0.0732, 0.2766], ["O", "4a", 0.1756, 0.5666, 0.0859], ["O", "4a", 0.2042, 0.8036, 0.4609], ["O", "4a", 0.2036, 0.3516, 0.9304]], "relaxed_in": "r²SCAN", "starting_structure": "a calculated one from the Materials Project"}, "values": {"bulk_modulus_GPa": 69.5, "shear_modulus_GPa": 31.7, "young_modulus_GPa": 82.5, "poisson_ratio": 0.3, "elastically_stable": true, "elastic_constants_GPa": {"C11": 117, "C12": 27.2, "C13": 61.1, "C22": 112, "C23": 59.9, "C33": 105, "C44": 48.5, "C55": 43.7, "C66": 19.1}, "density_g_per_cm3": 3.41, "hydrostatic_bulk_modulus_GPa": 68.9, "bulk_modulus_bounds_GPa": [68.9, 70.1], "shear_modulus_bounds_GPa": [28.7, 34.7], "universal_anisotropy_index": 1.1, "bulk_over_shear_modulus": 2.19, "young_moduli_along_x_y_z_GPa": [80.4, 77.6, 53.4], "linear_compressibilities_along_x_y_z_per_TPa": [5.72, 6.04, 2.75], "longitudinal_sound_speed_km_per_s": 5.72, "transverse_sound_speed_km_per_s": 3.05, "mean_sound_speed_km_per_s": 3.4, "debye_temperature_K": 417, "minimum_lattice_thermal_conductivity_W_per_m_K": 1.1}, "ground_state": {"method": "r²SCAN", "program": "dft", "energy_above_hull_meV_per_atom": 0, "magnetic_order": "none"}, "run_times": {"this_property": ["r²SCAN relaxation in a fixed cell for the elastic constants, 4 runs (64 atoms, 30 k-points): from 83 s (5 steps) to 2.1 min (6 steps) on 16 vCPUs, summing to 6.9 min.", "r²SCAN relaxation in a fixed cell for the elastic constants, 2 runs (64 atoms, 30 k-points): 7 s (6 steps) and 8 s (5 steps) on one H100 GPU.", "r²SCAN relaxation in a fixed cell for the elastic constants (64 atoms, 30 k-points, 1 step): 1.9 min on 4 vCPUs (Intel Xeon 6975P-C).", "Together these used 2.0 vCPU-hours and 15 s of an H100."]}}